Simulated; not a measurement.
{"formula": "SrCaAl2", "space_group": "Amm2", "property": "Bader charges", "method": {"name": "r²SCAN, with Bader's analysis of the density", "program": "our DFT code", "known_error": "In our tests on over 100 crystals, our DFT code's and VASP's mean charges of an element differed by 0.01 e in the median, and by about 0.3 e at most, in perchlorates, where our DFT code's match a calculation with all the electrons."}, "notes": ["A Bader charge is not an oxidation state: in a salt it's usually smaller, and in an alloy it also counts how the atoms share the space.", "Our own script averages the atoms' charges, and gives any maximum of the density on a bond between two like atoms of a non-metal or metalloid to those atoms.", "Electrons between the atoms, as in an electride, count as an atom's unless the density has a maximum there."], "structure": {"cell": {"a": 4.482, "b": 4.708, "c": 11.891}, "sites": [["Sr", "2a", 0, 0, 0], ["Ca", "2b", 0.5, 0, 0.284], ["Al", "2a", 0, 0, 0.7083], ["Al", "2b", 0.5, 0, 0.591]], "relaxed_in": "r²SCAN", "starting_structure": "a calculated one from the Alexandria database"}, "values": {"mean_charges_e": {"Sr": 1.29, "Ca": 1.33, "Al": -1.31}, "mean_basin_volumes_Å3": {"Sr": 23.2, "Ca": 18.1, "Al": 42.1}}, "ground_state": {"method": "r²SCAN", "program": "our DFT code", "energy_above_hull_meV_per_atom": 54, "magnetic_order": "none"}, "run_times": {"this_property": ["Our DFT code, r²SCAN single point with Bader charges (4 atoms, 1,760 k-points): 30 s on 4 vCPUs (AMD EPYC)."]}}